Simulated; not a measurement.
{"formula": "BiO(NO3)", "space_group": "Aem2", "property": "electric field gradients and quadrupole couplings", "method": {"name": "r²SCAN+rVV10", "program": "dft", "known_error": "In our tests on 74 crystals, 83 quadrupole couplings of various elements lay typically 10% from the measured ones, and within 25% four times in five, though small ones can be far off."}, "notes": ["The gradients are for atoms at rest. Vzz is the tensor's principal value of largest size. A coupling is the size of eQVzz/h, for the isotope's tabulated quadrupole moment Q (Stone, IAEA, INDC(NDS)-0833, 2021, and for Bi arXiv:2503.19488). A site's number counts its element's sites in the structure's order. The gradients are calculated with harder PAW data than usual, which can change the gradients at elements other than Bi by about a tenth.", "Spin–orbit coupling is left out, which can move the gradients at and beside Bi. In our tests it moved some heavy elements' by next to nothing, and Bi's in Bi₂Se₃ by over half.", "The remaining notes are on the crystal's structure and ground state.", "Without spin–orbit coupling, a wide gap in r²SCAN+rVV10 of an oxide of Bi is typically within about 10% of the measured edge of absorption.", "With spin–orbit coupling a gap in r²SCAN+rVV10 is usually too narrow, so it needn't be nearer the real one than the gap without."], "caution": "Some of these results are doubtful; see the notes after them.", "structure": {"cell": {"a": 9.434, "b": 5.762, "c": 5.763}, "sites": [["Bi", "4c", 0.1285, 0.25, 0], ["N", "4c", 0.3586, 0.25, 0.3599], ["O", "4a", 0, 0, 0.2079], ["O", "4c", 0.4629, 0.25, 0.4771], ["O", "8d", 0.2975, 0.0626, 0.2906]], "relaxed_in": "r²SCAN+rVV10", "starting_structure": "a calculated one, made by putting other elements into a structure from the Materials Project or the Crystallography Open Database and relaxing it with the learned potential PET-OMat"}, "values": {"sites": {"Bi": {"Vzz_1e21_V_per_m2": 29.1, "asymmetry": 0.93, "Vzz_axis": "at 90° to its shortest bond (to O)", "isotope": "209Bi", "quadrupole_coupling_size_MHz": 297, "highest_NQR_line_MHz": 45.9}, "N": {"Vzz_1e21_V_per_m2": 1.13, "asymmetry": 0.2, "isotope": "14N", "quadrupole_coupling_size_MHz": 0.558, "highest_NQR_line_MHz": 0.447}, "O1": {"Vzz_1e21_V_per_m2": -3.81, "asymmetry": 0.93, "isotope": "17O", "quadrupole_coupling_size_MHz": 2.36, "highest_NQR_line_MHz": 0.632}, "O2": {"Vzz_1e21_V_per_m2": -22.5, "asymmetry": 0.6, "isotope": "17O", "quadrupole_coupling_size_MHz": 13.9, "highest_NQR_line_MHz": 3.94}, "O3": {"Vzz_1e21_V_per_m2": 21.7, "asymmetry": 0.56, "isotope": "17O", "quadrupole_coupling_size_MHz": 13.5, "highest_NQR_line_MHz": 3.83}}}, "ground_state": {"method": "r²SCAN+rVV10", "program": "dft", "energy_above_hull_meV_per_atom": 43, "magnetic_order": "none"}, "notes_on_the_results": {"notes": ["By Löwdin's projections, Bi's p orbital along the axis of Vzz holds 0.49 electrons, and the two across it 0.53 each on average. These counts move charge from anions to cations, so they compare only between sites with like neighbours, and to about 0.03 electron. In our tests an imbalance of under 0.2 electron followed the gradient poorly.", "Where the asymmetry is near 1, Vzz's sign and axis say little.", "The remaining notes are on the crystal's structure and ground state.", "The crystal lies 43 meV per atom above another structure of this formula, one built by analogy with a form of YNO₄, in space group Pcca."]}, "run_times": {"this_property": ["r²SCAN+rVV10 single point with electric field gradients (12 atoms, 256 k-points, 800 eV cutoff): 44 s on 4 vCPUs (AMD EPYC).", "r²SCAN+rVV10 single point (12 atoms, 256 k-points): 30 s on 4 vCPUs (AMD EPYC).", "Together these used 4.9 vCPU-minutes."]}}